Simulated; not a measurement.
{"formula": "ScRuPdGa", "space_group": "F-43m", "property": "surface energy and work function", "of": {"face": "(1 1 1)", "terminations": ["half a plane of Pd, with Ga at 0.90 Å beneath it as cut", "half a plane of Pd, with Sc at 0.90 Å beneath it as cut"]}, "method": {"name": "r²SCAN on a slab", "program": "dft", "known_error": "In our r²SCAN tests, work functions were 0.2 eV too low on average and up to 0.7 (37 faces of 16 crystals), and five elements' mean surface energies within 21% of measurement; compounds' are untested."}, "notes": ["The surface stress is rough: in our test on one face of a metal, it went from 0.8 to 1.9 N/m with the mesh and the thickness.", "The cut leaves half of one plane on each side, and a face that ends in a whole plane can have very different values.", "The cut breaks 17.8 Ru–Pd (3.12 Å), 17.8 Sc–Ga (3.12 Å), 11.9 Pd–Ga (2.70 Å), 11.9 Sc–Pd (2.70 Å), 5.9 Ru–Ga (2.70 Å) and 5.9 Sc–Ru (2.70 Å) bonds per nm², for the two new faces together.", "The slab's two sides differ, so its energy and stress are their means, and any pair of numbers is in the order of the terminations.", "The slab is bare and stoichiometric. A learned potential (PET-OMat) chose its cut and starting positions, from which r²SCAN relaxed it, with its middle held. A reconstruction may have been missed, and no other thickness was tried."], "structure": {"cell": {"a": 6.231}, "sites": [["Sc", "4a", 0, 0, 0], ["Ru", "4c", 0.25, 0.25, 0.25], ["Pd", "4d", 0.75, 0.75, 0.75], ["Ga", "4b", 0.5, 0.5, 0.5]], "relaxed_in": "r²SCAN", "starting_structure": "a calculated one from the Open Quantum Materials Database", "slab": {"atoms": 32, "thickness_A": 14.4, "surface_cell": {"a": 4.41, "b": 7.63, "gamma": 90.0}}}, "values": {"mean_surface_energy_J_per_m2": 1.99, "work_function_eV": [4.77, 3.48], "mean_tensile_surface_stress_averaged_over_directions_N_per_m": 2.3, "outer_atoms_move_out_from_slab_middle_A": [{"Pd": -0.31}, {"Pd": -0.31}]}, "ground_state": {"method": "r²SCAN", "program": "dft", "energy_above_hull_meV_per_atom": 0, "magnetic_order": "none"}, "notes_on_the_results": {"notes": ["Another cut of this face gives 1.93 J/m², as the mean of its two sides."]}, "run_times": {"this_property": ["The learned potential PET-OMat, first guess at the structure, which DFT may not use (4 atoms): 9 s on 4 vCPUs (AMD EPYC).", "The learned potential PET-OMat, screening and relaxations of candidate slabs, 3 runs (at most 112 atoms): from 25 s (1 face) to 72 s (8 faces) on 16 vCPUs (AMD EPYC), summing to 2.0 min.", "r²SCAN relaxation in a fixed cell, 5 runs (cell with vacuum): from 13 s (16 atoms, 81 k-points, 4 steps) to 56 s (40 atoms, 36 k-points, 5 steps) on 16 vCPUs (AMD EPYC), summing to 3.2 min.", "r²SCAN single point, 6 runs: from 15 s (16 atoms, 169 k-points, cell with vacuum) to 69 s (32 atoms, 104 k-points, cell with vacuum) on 16 vCPUs (AMD EPYC), summing to 4.8 min.", "r²SCAN single point, 4 runs: from 45 s (4 atoms, 3,211 k-points) to 98 s (4 atoms, 3,510 k-points) on 4 vCPUs (AMD EPYC), summing to 4.3 min.", "Together these used 3.0 vCPU-hours.", "These runs were for 5 cuts of its faces together."]}}